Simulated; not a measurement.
{"formula": "Y4NiSeS2", "space_group": "P2/m", "property": "optical response and colour of a metal", "method": {"name": "r²SCAN", "program": "dft", "known_error": "In our tests on 21 metals, its reflectance near 633 nm missed the measured one by 4 percentage points in the median, but by 19 to 28 in copper, TiN and AuAl₂, and in an earlier test by 38 in VN."}, "notes": ["The spectrum is that of independent particles, without local fields or spin–orbit coupling. The free electrons' damping isn't calculated, but taken as 0.1 eV. The transitions between bands are smeared by 0.1 eV, and their lifetimes, which would smooth peaks and dips, are left out.", "A reflectance is a flat surface's at normal incidence, and the colour is that of its mirror reflection in daylight. They and ε are means over polarisations. The film is free-standing and has that mean ε, and the sunlight is AM1.5G. The sphere is far smaller than the wavelength, and a value for a range is a mean over photon energy. The dip is the lowest clear local minimum from 390 to 750 nm, and its place is only rough.", "The lowest plasmon is taken as the first energy at which ε₁ rises through zero with an ε₂ under 2, or under 5 if that zero is sharp. The strongest peak of energy loss can lie far higher. Over 8 eV ε₁ often grazes zero, so the plasmon can be many eV wide, and another zero could have counted. Its energy hasn't been tested against measurement."], "values": {"unscreened_plasma_energy_of_free_electrons_eV": 2.8, "least_unscreened_plasma_energy_over_polarisations_eV": 2.59, "polarisation_of_plasmon_and_onset": "in the direction in which the crystal conducts best", "lowest_plasmon_eV": 16.56, "interband_onset_eV": null, "reflectance_percent": {"450 nm": 29, "550 nm": 31, "633 nm": 35, "650 nm": 35}, "permittivity_at_633_nm": {"ε1": 2.4, "ε2": 7.9}, "dip_in_reflectance": {"wavelength_nm": 470, "reflectance_percent": 28}, "interband_ε2": {"0.5 eV": 48, "0.75 eV": 28, "1 eV": 17, "1.25 eV": 10, "1.5 eV": 6.8, "2 eV": 7.8, "3 eV": 8.2, "5 eV": 6.3}, "colour_CIELAB": {"L*": 63, "a*": 4, "b*": 3, "C*": 5}, "sunlight_absorbed_by_an_opaque_piece_percent": 55, "daylight_through_a_10_nm_film_percent": 51, "width_of_hyperbolic_range_eV": 0.0, "absorption_of_a_small_sphere_in_water_um2_per_um3": {"400 to 700 nm": 21, "700 to 1350 nm": 13}, "mean_interband_ε2_from_800_to_2500_nm": 20}, "structure": {"cell": {"a": 6.933, "b": 3.888, "c": 6.97, "beta": 108.88}, "sites": [["Y", "2m", 0.2538, 0, 0.7637], ["Y", "2n", 0.2392, 0.5, 0.232], ["Ni", "1a", 0, 0, 0], ["Se", "1f", 0, 0.5, 0.5], ["S", "1e", 0.5, 0.5, 0], ["S", "1g", 0.5, 0, 0.5]], "relaxed_in": "r²SCAN", "starting_structure": "a calculated one from the Alexandria database"}, "ground_state": {"method": "r²SCAN", "program": "dft", "energy_above_hull_meV_per_atom": 60, "magnetic_order": "none"}, "notes_on_the_results": {"notes": ["The free electrons' plasma energy is 2.80 eV (3.2 at 46° from c, 2.6 along b and 2.6 at 27° from a). The plasmon is given for light polarised in the direction in which the crystal conducts best. That polarisation's ε₁ first rises through zero at 1.62 eV, but with an ε₂ of 5.1 that is too damped to count as a plasmon. The lowest zero that is sharp, or has little loss, is the plasmon at 16.56 eV.", "Up to 8 eV, the mean ε₂ of the transitions between bands has a local peak of 7.0 at 5.6 eV. For light polarised in the direction in which the crystal conducts best, the ε₂ of the transitions between bands is already over 1 at 0.3 eV, the lowest energy that is looked at, so no onset is given. A clear window, in which it stays under 1 just above the plasmon, is looked for only where the plasmon lies under 5 eV.", "At 633 nm, by axis, ε is −1.0 + 6.7i along b, 2.9 + 7.3i at 31° from c and 5.2 + 9.6i at 13° from a. Depending on the polarisation, the reflectance runs from 30 to 39%, a contrast of 9 points.", "Between 0.5 and 5 eV, a small sphere of it in water absorbs with its most prominent peak at 3.32 eV, where its cross-section for each volume is 34 μm² per μm³ and ε is 1.0 + 6.2i for the polarisation that absorbs most. The sphere's plasmon needs ε₁ near −3.5 and a small ε₂.", "From 1.35 eV to 2.09 eV, ε₁ is negative for one polarisation and positive for another, and that is the widest of several such stretches. But to count as hyperbolic it has to be larger in size than ε₂ in both, and no such range is 0.05 eV wide. Within that stretch it comes nearest at 1.59 eV, where ε is −4.2 + 7.6i along b and 3.8 + 7.0i at 32° from a."]}, "run_times": {"this_property": ["r²SCAN single point with independent-particle optics (8 atoms, 336 k-points, 168-point k-mesh for the optics, 122 bands, k·p interpolation between the k-points): 91 s on 4 vCPUs (AMD EPYC)."]}}